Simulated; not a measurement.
{"material": "amorphous As₁₀Te₉₀", "nominal_atomic_percent": {"As": 10.0, "Te": 90.0}, "how_its_cells_were_made": "A learned potential (a NEP) cooled 6 melts of about 100 atoms (starting temperature 1200 K) at 0.7 to 2.1 K/ps, under 0.3 GPa, and another, PET-MAD, annealed them. VASP, in r²SCAN+rVV10 without spin, then relaxed each glass's atoms and volume at 0 K. The melts were cooled under a load, which was chosen to bring six trial glasses near their measured densities. So fast a quench leaves more disorder than a real glass has, and the composition may really crystallise or unmix.", "remarks": ["Some of these results are doubtful; see the notes after them."], "cell": "Number 5 of 5. One cell's values scatter about the glass's.", "atoms_in_the_cell": {"As": 10, "Te": 90}, "structure": {"method": "A learned potential's quench, last relaxed in r²SCAN+rVV10 by our DFT code.", "cubic_cell_side_angstrom": 15.331, "positions_angstrom": {"As": [[10.06, 6.52, 6.63], [8.91, 2.84, 1.58], [1.93, 5.33, 8.22], [4.32, 2.18, 5.33], [9.13, 12.6, 0.21], [8.68, 1.36, 5.72], [7.5, 0.57, 3.68], [3.69, 0.08, 1.79], [0.37, 15.27, 10.48], [3.15, 2.92, 15.2]], "Te": [[1.46, 5.77, 5.67], [0.49, 11.12, 8.11], [2.21, 3.45, 2.29], [10.02, 5.54, 11.02], [8.65, 13.31, 7.37], [7.03, 11.13, 10.36], [7.13, 12.19, 5.31], [12.59, 13.96, 8.59], [5.58, 3.04, 7.45], [8.33, 15.04, 15.14], [9.71, 4.61, 3.31], [14.53, 0.26, 3.55], [4.5, 11.23, 7.12], [3.89, 11.6, 3.09], [4.66, 4.52, 3.26], [14.53, 5.87, 2.71], [1.84, 7.88, 9.03], [6.73, 13.83, 9.27], [7.26, 14.6, 12.61], [7.77, 3.84, 5.23], [1.62, 7.63, 11.82], [6.92, 7.84, 3.86], [14.9, 7.8, 5.85], [7.58, 10.13, 2.36], [12.35, 7.58, 3.43], [12.69, 13.37, 5.84], [8.6, 8.67, 6.9], [1.53, 9.79, 5.8], [5.38, 1.75, 0.51], [15.19, 1.51, 1.03], [13.02, 3.81, 1.8], [8.01, 9.11, 15.1], [2.5, 8.98, 1.12], [0.01, 2.47, 5.0], [13.17, 4.97, 6.73], [10.25, 9.48, 9.26], [5.41, 15.08, 5.13], [11.4, 12.67, 14.1], [2.07, 1.63, 6.62], [4.5, 8.53, 5.17], [2.31, 1.71, 10.53], [12.67, 10.66, 6.57], [12.79, 4.2, 14.28], [11.12, 2.81, 7.99], [14.43, 15.3, 12.79], [4.46, 15.22, 12.48], [5.08, 13.28, 1.16], [5.45, 6.52, 1.44], [14.11, 12.62, 11.97], [10.41, 13.34, 11.65], [12.01, 7.32, 8.16], [7.13, 4.59, 14.05], [4.97, 5.39, 10.67], [10.66, 7.09, 1.3], [8.92, 4.75, 8.44], [9.53, 0.98, 9.52], [13.92, 1.04, 8.77], [11.14, 0.93, 11.74], [11.27, 9.15, 14.84], [9.75, 3.59, 14.5], [8.47, 8.44, 11.15], [5.12, 5.93, 6.57], [6.62, 6.89, 8.86], [14.42, 10.19, 2.18], [14.82, 4.57, 9.01], [4.57, 8.31, 12.7], [7.48, 11.55, 13.77], [3.24, 13.0, 11.36], [13.85, 7.56, 12.0], [4.59, 9.97, 9.6], [6.33, 3.26, 11.71], [1.67, 4.31, 11.46], [1.32, 11.66, 12.94], [0.03, 3.16, 13.56], [3.93, 5.4, 14.55], [11.12, 1.51, 4.81], [3.81, 10.38, 14.35], [14.08, 8.87, 14.59], [8.75, 13.59, 3.52], [10.71, 0.87, 2.09], [0.32, 12.54, 1.14], [1.84, 15.15, 15.19], [10.69, 10.31, 4.55], [13.21, 9.74, 10.51], [1.41, 6.85, 15.07], [12.2, 11.8, 2.74], [1.62, 13.24, 3.47], [3.76, 13.85, 8.02], [12.1, 3.71, 11.22], [1.08, 13.63, 7.22]]}}, "density": {"method": "The volume that VASP's r²SCAN+rVV10 gave after the learned potential's quench.", "known_error": "It was about 4% under the measured density in 32 chalcogenide glasses and films.", "g_per_cm3": 5.64}, "thermal_conductivity": {"method": "Calculated by the harmonic theory of Allen and Feldman, in r²SCAN+rVV10 without spin, by our plane-wave PAW DFT code. That relaxed the cell's atoms again at its volume, to 0.003 eV/Å, and found its force constants by perturbation theory, at 300 eV and Γ. They were interpolated to 4×4×4 wavevectors. The long-ranged forces of the Born charges are left out in this cell, where the filled and empty levels at that k-point, which may be a defect's, lie within 0.5 eV, and the levels there are smeared by 0.05 eV. A mode's diffusivity sums its couplings to the others by the heat flux, and we gave that sum's delta function a Gaussian's standard deviation of 0.25 meV, which is four spacings of the lower half of the modes. The modes have Bose–Einstein statistics, and the structure is frozen at every temperature. Anharmonicity, the long free paths of sound waves, any electrons' heat and a film's interfaces are left out.", "known_error": "It usually reads low, and it failed its check on changes. For about 35 chalcogenide glasses and films at room temperature, it gave a median of about 0.75 of the measured value, and 0.6 to 1.15 for eight in ten. Most bulk selenides read about 0.7, as did Ge₂Sb₂Te₅, the best-measured film, while one laboratory's films and two Te-rich glasses mostly read high. It followed the changes among bulk Ge–Ga–Se glasses, but among like tellurides it did worse than assuming none. Other temperatures are unchecked, and many such glasses soften or crystallise below 600 K.", "cautions": ["Some of these results are doubtful; see the notes after them."], "at_300_k_w_per_m_k": 0.135, "along_x_y_and_z_at_300_k_w_per_m_k": [0.132, 0.148, 0.124], "by_temperature_w_per_m_k": {"100 K": 0.129, "150 K": 0.132, "200 K": 0.134, "250 K": 0.134, "300 K": 0.135, "400 K": 0.135, "500 K": 0.135, "600 K": 0.135}, "notes_on_the_results": {"cautions": ["In this cell, some interpolated modes away from Γ are imaginary, and are left out."]}}, "notes_on_the_results": {"remarks": ["1 of the 6 melts showed Bragg peaks at first, and ended amorphous only when cooled again, faster.", "1 of the 6 melts ended with crystallites or stacked layers, and is left out."]}, "run_times": ["r²SCAN+rVV10 relaxation, perturbation theory and Allen–Feldman sums in our DFT code (100 atoms): 3,373 s on 16 vCPUs (AMD EPYC)."]}